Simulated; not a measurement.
{"formula": "CoTiF6", "space_group": "R-3", "property": "core-level shift in X-ray photoemission", "of": {"line": "F 1s", "reference": "LiF, in space group 225"}, "method": {"name": "r²SCAN without a U or spin–orbit coupling, with a core electron taken out of one atom in a supercell of 64 atoms, and the valence electrons relaxed (ΔSCF). Our own script subtracts the reference crystal's result", "program": "VASP 6.6.1, with our DFT code and pydefect 0.10.1 for a charged supercell's images", "known_error": "We have set no line of F against a measurement. Counted from the valence band's top, O's line in four ionic oxides came out 1.1 to 1.4 eV too high in our tests, and any such error in the reference's line makes this shift too low, unless this crystal shares it."}, "notes": ["The spins were started in the crystal's antiferromagnetic order, but without its U. The reference, LiF, is calculated with no moments allowed, so any shift includes what the moments themselves do.", "The hole leaves the supercell charged. The screening part includes a correction of +0.78 eV for its periodic images, with the electrons' permittivity of 2.8 to 2.9 that our DFT code gives in PBEsol+U.", "Counted from the valence band's top, as the known error's measurements of such crystals are too, a shift tells as much of that top as of the atom's charge. Counted from the Fermi level, as most spectra are, the line would lie higher by up to that top's real distance from the conduction band. The top is r²SCAN's, whose error differs between kinds of state, so a small shift between two crystals with unlike tops may be the functional's.", "The reference is counted from its valence band's top, so the shift is higher than it would be from its Fermi level, by up to its gap. The reference's hole is corrected for its periodic images, and that is subtracted with it.", "A positive shift is a higher binding energy than the reference's. The initial-state part is from the level's depth in the ground state, and the screening part is positive where the hole is screened less well than in the reference. Satellites, vibrations and surfaces are left out.", "The level's depth is from the crystal's own cell, and the screening part from two runs of the supercell with the same settings, with the hole and without. There the hole's atom is a species of its own, and the others may have softer PAW files.", "The reference was calculated at its measured structure.", "The remaining notes are on the crystal's structure and ground state.", "In our tests on five chlorides and bromides, the gap in r²SCAN with a U was up to 1.5 eV too narrow. We have tested no fluoride, whose gap may be several eV too narrow.", "r²SCAN+U can choose the wrong magnetic order, or give one to a crystal that really has none."], "structure": {"cell": {"a": 5.193, "c": 13.442}, "sites": [["Co", "3a", 0, 0, 0], ["Ti", "3b", 0, 0, 0.5], ["F", "18f", 0.0161, 0.4011, 0.2472]], "relaxed_in": "r²SCAN+U (U = 2.3 eV on Co and 1.4 eV on Ti)", "starting_structure": "a calculated one, made by putting other elements into a structure from the Materials Project or the Crystallography Open Database and relaxing it with the learned potential PET-OMat"}, "values": {"binding_energy_shift_eV": 2.63, "initial_state_part_eV": 4.04, "screening_part_eV": -1.41, "counted_from": "the valence band's top", "reference_counted_from": "the valence band's top"}, "ground_state": {"method": "r²SCAN+U", "program": "our DFT code", "energy_above_hull_meV_per_atom": 0, "magnetic_order": "antiferromagnetic"}, "notes_on_the_results": {"notes": ["Only the shift is given, since we have no measured line of the reference to set a scale."]}, "run_times": {"this_property": ["Our DFT code, PBEsol+U DFPT permittivity and Born charges with their ground state (16 atoms, 108 k-points, further k-points of its own for the field's response, spin-polarised): 3.3 min on 16 vCPUs (AMD EPYC).", "pydefect, image-charge correction, 2 runs: 2 s each on 4 vCPUs (AMD EPYC).", "Our DFT code, r²SCAN DFPT permittivity and Born charges with their ground state (2 atoms, 8×8×8 k-mesh, further k-points of its own for the field's response): 19 s on 4 vCPUs (Intel Xeon).", "Its runs, timed or not, include those on its reference."]}}